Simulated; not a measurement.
{"formula": "Ti2InC", "space_group": "P6_3/mmc", "property": "relaxed structure and ground state", "method": {"name": "revPBE+D3", "program": "dft", "in_general": "The crystal is relaxed with density functional theory in a plane-wave PAW code, using revPBE+D3, with spin. That is revPBE, a GGA functional, with the D3(BJ) correction for dispersion forces. DFT starts from a learned potential's guess (PET-MAD or PET-OMat) where that lies near the starting structure, and from the starting structure too where the guess goes far. A few collinear magnetic orders are tried wherever a moment survives, and the relaxation keeps the starting symmetry unless such an order lowers it. All this is at 0 K, for perfectly ordered crystals, without zero-point energy, spin–orbit coupling or a Hubbard U."}, "values": {"volume_Å3_per_atom": 14.39, "density_g_per_cm3": 6.42, "formation_energy_eV_per_atom": -0.72, "band_gap_eV": 0.0, "magnetic_order": "none"}, "structure": {"cell": {"a": 3.09, "c": 13.927}, "sites": [["Ti", "4f", "1/3", "2/3", 0.5797], ["In", "2c", "1/3", "2/3", 0.25], ["C", "2a", 0, 0, 0]], "relaxed_in": "revPBE+D3", "starting_structure": "a calculated one from the Materials Project", "before_relaxation": {"space_group": "P6_3/mmc", "cell": {"a": 3.136, "c": 14.131}, "sites": [["Ti", "4f", "1/3", "2/3", 0.5788], ["In", "2c", "1/3", "2/3", 0.25], ["C", "2a", 0, 0, 0]]}}, "notes_on_the_results": {"notes": ["Relaxed Ti₂InC: space group P6_3/mmc, 8 atoms in the primitive cell, 14.39 Å³ per atom, 6.42 g/cm³", "Neighbours: Ti has 3 C at 2.10 Å, 9 Ti (3 at 2.85 and 6 at 3.09 Å) and 3 In at 2.97 Å. In has 6 Ti at 2.97 Å and 6 In at 3.09 Å [anticuboctahedron]. C has 6 Ti at 2.10 Å [CTi₆ octahedron, angles 85 to 95°].", "Formation energy: −0.720 eV per atom, from ω-Ti (space group P6/mmm; revPBE+D3 puts this form 19 meV per atom lower than hcp Ti), fcc In (space group Fm-3m, not its usual form) and graphite (space group P6_3/mmc).", "Magnetism: no moments. No lower state came from starting with parallel spins.", "Band gap (revPBE+D3): none, so it is a metal. Its electrons could fill whole bands, but these overlap the next by at least 1.69 eV. The density of states at the Fermi level, averaged over about 0.1 eV, is 0.30 per eV per atom."]}, "run_times": {"this_calculation": ["revPBE+D3 single point, 5 runs (8 atoms): from 4 s (432 k-points, light settings) to 7 s (1,024 k-points) on 4 vCPUs (AMD EPYC), summing to 27 s.", "revPBE+D3 relaxation (8 atoms, 432 k-points, 7 steps): 9 s on 4 vCPUs (AMD EPYC).", "revPBE+D3 single point with band energies (8 atoms, 507 k-points, bands at 164 k-points): 9 s on 4 vCPUs (AMD EPYC).", "s-dftd3, D3 dispersion energies at several volumes (8 atoms): 1 s on 4 vCPUs (AMD EPYC).", "Together these used 3.1 vCPU-minutes."]}}